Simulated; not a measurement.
{"material": "amorphous Si₅₂B₃₆Sr₁₂ oxide", "nominal_atomic_percent": {"B": 13.33, "O": 62.96, "Si": 19.26, "Sr": 4.44}, "how_its_cells_were_made": "The learned potential PET-MAD-S 1.6 cooled 6 melts of about 100 atoms (starting temperature 4100 to 4500 K) at 110 to 120 K/ps, with its pressure corrected to DFT's, to 45% of their starting temperature, and then to 300 K in a few ps. VASP, in r²SCAN+rVV10 without spin, then relaxed each glass's atoms and volume at 0 K. Springs kept the hot anions from pairing. So fast a quench leaves more disorder than a real glass has, and the composition may really crystallise or unmix.", "caution": "Some of these results are doubtful; see the notes after them.", "cell": "Number 2 of 6. One cell's values scatter about the glass's.", "atoms_in_the_cell": {"B": 12, "O": 61, "Si": 19, "Sr": 5}, "structure": {"method": "A learned potential's quench, last relaxed in r²SCAN+rVV10 by our DFT code.", "cubic_cell_side_angstrom": 10.966, "positions_angstrom": {"B": [[5.28, 10.54, 10.23], [1.23, 1.0, 3.33], [2.57, 9.35, 8.63], [1.97, 9.29, 6.31], [3.26, 9.44, 10.94], [4.86, 6.04, 5.64], [1.0, 7.18, 3.64], [10.04, 9.46, 10.21], [9.78, 0.97, 10.59], [1.37, 3.94, 8.9], [7.48, 8.86, 2.23], [8.05, 10.67, 6.63]], "O": [[7.62, 4.55, 9.61], [5.94, 1.11, 1.86], [7.56, 0.18, 7.84], [0.05, 6.99, 4.68], [3.02, 3.29, 5.83], [1.4, 6.8, 0.44], [7.25, 9.98, 2.97], [8.0, 9.4, 6.26], [3.87, 5.72, 6.56], [5.05, 0.24, 7.23], [10.51, 10.88, 10.16], [10.12, 3.19, 1.94], [1.73, 10.42, 8.8], [10.7, 8.78, 0.34], [10.39, 9.03, 8.87], [0.33, 4.32, 4.1], [6.45, 2.52, 8.04], [0.71, 2.92, 8.3], [0.25, 0.23, 3.4], [0.63, 9.6, 6.64], [3.19, 8.8, 9.71], [9.63, 2.07, 9.79], [5.97, 9.42, 9.77], [10.53, 0.69, 7.67], [7.97, 3.2, 5.15], [2.47, 9.5, 5.12], [4.66, 10.43, 3.55], [1.29, 4.54, 1.68], [2.81, 8.85, 7.38], [5.42, 4.98, 4.93], [8.62, 0.64, 5.71], [5.6, 3.58, 2.84], [4.24, 10.37, 0.15], [9.57, 5.21, 5.9], [0.9, 4.51, 10.06], [7.43, 5.54, 3.14], [9.23, 0.95, 0.86], [10.0, 5.8, 2.5], [9.25, 3.05, 7.39], [0.67, 8.15, 2.69], [6.39, 1.12, 4.44], [2.53, 4.37, 8.35], [2.24, 1.77, 3.35], [5.84, 5.64, 0.23], [8.42, 7.95, 2.7], [2.41, 9.13, 1.0], [5.13, 4.54, 8.99], [1.27, 5.27, 6.34], [7.24, 4.78, 7.12], [7.61, 3.02, 1.27], [2.11, 6.47, 3.61], [5.1, 3.12, 0.3], [4.76, 6.07, 2.69], [8.6, 9.45, 10.43], [5.67, 0.77, 9.75], [3.3, 5.0, 0.05], [7.22, 7.26, 9.66], [5.2, 7.31, 5.42], [8.37, 6.13, 0.68], [8.63, 1.54, 3.27], [6.77, 8.57, 1.09]], "Si": [[1.73, 5.25, 0.27], [0.22, 10.24, 8.15], [5.86, 5.16, 3.35], [7.91, 1.66, 4.7], [6.59, 4.06, 8.43], [7.24, 8.68, 10.48], [6.14, 0.93, 8.17], [6.01, 0.13, 3.16], [6.04, 2.7, 1.55], [4.78, 4.57, 10.59], [0.09, 5.46, 5.3], [8.51, 6.35, 2.26], [2.73, 4.56, 6.73], [10.87, 4.45, 2.54], [8.88, 2.18, 1.82], [1.01, 8.24, 1.07], [7.29, 5.86, 10.5], [10.25, 2.16, 8.29], [8.52, 4.08, 6.39]], "Sr": [[3.03, 4.19, 3.52], [3.86, 8.19, 3.48], [9.95, 9.46, 4.57], [3.65, 0.88, 5.36], [5.77, 8.74, 7.19]]}}, "density": {"method": "The volume that VASP's r²SCAN+rVV10 gave after the learned potential's quench.", "known_error": "It was 4% from the measured density (root mean square) in 45 oxide glasses and dense films.", "g_per_cm3": 2.62}, "thermal_conductivity": {"method": "Calculated by the harmonic theory of Allen and Feldman, in r²SCAN+rVV10 without spin, by our plane-wave PAW DFT code. That relaxed the cell's atoms again at its volume, to 0.003 eV/Å, and found its force constants by perturbation theory, at 500 eV and Γ. They were interpolated to 4×4×4 wavevectors, with the long-ranged forces of the Born charges. A mode's diffusivity sums its couplings to the others by the heat flux, and we gave that sum's delta function a Gaussian's standard deviation of 1.6 meV, which is four spacings of the lower half of the modes. The modes have Bose–Einstein statistics, and the structure is frozen at every temperature. Anharmonicity, the long free paths of sound waves, any electrons' heat and a film's interfaces are left out.", "known_error": "It usually reads low, and it failed its check on films. For about 55 bulk oxide glasses at room temperature, it gave a median 0.8 of the measured value, and 0.65 to 1.1 for eight in ten. About a quarter of those were measured as diffusivities, which we multiplied by our own heat capacities. For 19 oxide and nitride films the median was 0.8 too, but that range was 0.5 to 1.6, and it predicted the changes between one laboratory's films no better than assuming none. In–Zn and In–Ga–Zn oxides read 0.45 to 0.75, and no oxide of Hf or Zr could be checked. Other temperatures are nearly unchecked, and the cold values can be much lower still, as Si₃N₄'s was at 100 K.", "at_300_k_w_per_m_k": 0.696, "along_x_y_and_z_at_300_k_w_per_m_k": [0.677, 0.719, 0.69], "by_temperature_w_per_m_k": {"100 K": 0.37, "150 K": 0.494, "200 K": 0.581, "250 K": 0.646, "300 K": 0.696, "400 K": 0.766, "500 K": 0.812, "600 K": 0.844}}, "dielectric_response": {"method": "Perturbation theory in r²SCAN+rVV10 by our DFT code, on a shifted 2×2×2 mesh, with the ions' part from the harmonic modes at Γ. One soft mode can dominate that part in a cell.", "known_error": "These weren't themselves checked against measurements. In 356 oxide cells both constants were a median 2% above those of a method in VASP, whose static constant erred by about 25% against measured oxides. That one was 1.6 to 1.8 times too high for five of nine films with much La or Zr, and only 0.4 to 0.6 of the four highest measured constants, those of Nb₂O₅, SrTa₂O₆, LaLuO₃ and a bismuth borate.", "electronic_dielectric_constant": 2.34, "static_dielectric_constant": 5.61, "mean_born_charges_e": {"B": 2.09, "O": -1.62, "Si": 3.25, "Sr": 2.42}}, "notes_on_the_results": {"caution": ["In this cell, as last relaxed in r²SCAN+rVV10 by our DFT code, boron has only two neighbours within 2 Å at 1 of 12 sites. The learned potential's fast quench often leaves such atoms, which a real glass needn't have. In r²SCAN+rVV10, cells with them typically have a harmonic mode at 1,800 to 2,100 cm⁻¹, which cells without them lack."]}, "run_times": ["r²SCAN+rVV10 relaxation, perturbation theory with a field and Allen–Feldman sums in our DFT code (97 atoms): 487 s on 16 vCPUs (AMD EPYC)."]}